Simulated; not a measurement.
{"guest": "N", "face": "Al₃Sc(111)", "about": "N in place of Sc, from the face inwards. That bears on whether it gathers at the face of a growing film of Al3Sc, or is buried in it. The face was cut from the crystal with a = 4.09 Å, with Al and Sc outermost.", "method": "Plane-wave PAW DFT in VASP 6.6.1, with its usual datasets at 450 eV. rev-vdW-DF2 made the structures, from the proposals of the learned potential PET-MAD. RPBE, BEEF-vdW and r²SCAN+rVV10 are single points on those, with all lengths scaled to each one's own lattice. The face is an ideal one, in a small cell with no other defect, and energies are electronic unless they say otherwise. The slab is Al54Sc18, 12.0 Å thick with its lowest 24 atoms held, in a cell of 0.87 nm² by 25.3 Å. Its k-mesh is 2×2 shifted for structures and 4×4 shifted for energies, which are extrapolated from a Gaussian smearing of 0.2 eV, and have a dipole correction. The slab's runs have no spin, and each state was tested for a magnet from one start in rev-vdW-DF2. Against rev-vdW-DF2's, lengths are +1.1% in RPBE, +0.1% in BEEF-vdW, -0.3% in r²SCAN+rVV10. The guest is counted from NH3 less 3/2 H2, in the gas, and the atom that it replaces from solid Sc, which needn't be in equilibrium with this compound.", "search": "One Sc atom was replaced in each of 3 of its planes. At each site, PET-MAD relaxed 32 starts up to 1.5 Å off the site, and DFT the lowest one or two that stayed within 2.4 Å of it and left the other atoms on theirs. Any structure in which whole planes of the film had slid was set aside, even if lower, since these values are for the unfaulted film. The guest may be lower between the atoms, on top of the face, or where a neighbour has filled the site, none of which is sought here, and nor is any barrier.", "known_errors": ["Our check against measurements, mostly quoted ones, had only lone atoms in pure metals, with no halogen and only two on a lattice site. It added the interstitials' zero-point energies. For the deepest H's energy against the enthalpy of solution in the bulk, in 14 cases (H), rev-vdW-DF2 was off by a mean 0.11 eV (24% of their mean size), and by 21% in the changes between them, which met our mark. The first figure is 42% in RPBE, 52% in BEEF-vdW and 23% in r²SCAN+rVV10. For the face's state against the deepest, beside the enthalpy of segregation, in 15 cases (C, S, Si and H), rev-vdW-DF2 was off by a mean 0.29 eV (23% of their mean size), and by 56% in the changes between them, which missed our mark. The first figure is 25% in RPBE, 25% in BEEF-vdW and 30% in r²SCAN+rVV10. Those on a lattice site were off by 0.70 eV (50%) and 0.75 eV (79%), against measurements that we had marked beforehand as weak.", "In random samples, the differences between a case's states and tops moved by a mean 0.01 eV (1% of their mean size) and at most 0.10 eV, in 174 cases, with two more k-points each way in rev-vdW-DF2. Lone atoms' formation energies then moved by a mean 0.01 eV (1% of their mean size) and at most 0.14 eV, in 171 cases. The Bader charges' grid wasn't tested.", "Our DFT code, a second code with its own datasets, differed on the energies between states and tops by a mean 0.02 eV (1% of their mean size) and at most 0.14 eV, in 122 cases, and in r²SCAN+rVV10 by a mean 0.02 eV (1% of their mean size) and at most 0.15 eV, in 122 cases. It didn't repeat the formation energies.", "On lattice sites, a larger slab moved those differences in rev-vdW-DF2 by a mean 0.11 eV (13% of their mean size) and at most 0.53 eV, in 18 cases, and the formation energies by a mean 0.09 eV (5% of their mean size) and at most 0.59 eV, in 20 cases.", "Between the atoms, a larger slab moved those differences in rev-vdW-DF2 by a mean 0.08 eV (4% of their mean size) and at most 0.37 eV, in 9 cases, and the formation energies by a mean 0.05 eV (4% of their mean size) and at most 0.20 eV, in 9 cases.", "With three times the starts, on the same potential, 1 of 119 states and 1 of 15 tops were new or over 0.05 eV lower."], "sites": [{"site_under_the_outermost_atoms_Å": 0.2, "the_guest_lies": "beside or over the vacancy, rather than in it", "formation_energy_eV": {"rev-vdW-DF2": 1.85, "RPBE": 2.44, "BEEF-vdW": 2.16, "r²SCAN+rVV10": 2.19, "range": "0.59 eV, 27% of their mean size", "signs": "agree"}, "energy_over_that_at_4.9_Å_eV": {"rev-vdW-DF2": -0.38, "RPBE": -0.26, "BEEF-vdW": -0.4, "r²SCAN+rVV10": -0.37, "range": "0.14 eV, 40% of their mean size", "signs": "agree"}, "in_rev-vdW-DF2": {"move_off_the_site_Å": 1.97, "height_over_the_clean_face's_outermost_atoms_Å": -1.27, "nearest_neighbours_Å": {"Al": [1.98, 1.98, 2.0, 2.0], "Sc": [2.21]}, "bader_charge_e": -2.5, "largest_move_of_a_film_atom_Å": 0.17, "it_and_its_neighbours_Å": "N 0.00 0.00 -1.27; Al -0.89 1.38 -0.17; Al 1.64 -0.08 -0.17; Al 0.75 -1.48 -2.39; Al -1.66 -0.09 -2.39; Sc 0.86 1.49 -2.66"}}, {"site_under_the_outermost_atoms_Å": 2.6, "the_guest_lies": "beside or over the vacancy, rather than in it", "formation_energy_eV": {"rev-vdW-DF2": 2.01, "RPBE": 2.49, "BEEF-vdW": 2.33, "r²SCAN+rVV10": 2.31, "range": "0.48 eV, 21% of their mean size", "signs": "agree"}, "energy_over_that_at_4.9_Å_eV": {"rev-vdW-DF2": -0.22, "RPBE": -0.21, "BEEF-vdW": -0.23, "r²SCAN+rVV10": -0.24, "range": "0.03 eV, 13% of their mean size", "signs": "agree"}, "in_rev-vdW-DF2": {"move_off_the_site_Å": 1.95, "height_over_the_clean_face's_outermost_atoms_Å": -3.71, "nearest_neighbours_Å": {"Al": [1.97, 1.97, 1.98, 1.98], "Sc": [2.21]}, "bader_charge_e": -2.51, "largest_move_of_a_film_atom_Å": 0.16, "it_and_its_neighbours_Å": "N 0.00 0.00 -3.71; Al 0.80 -1.42 -4.82; Al -1.63 -0.02 -4.82; Al 1.59 -0.03 -2.52; Al -0.82 1.36 -2.52; Sc 0.91 1.57 -4.96"}}, {"site_under_the_outermost_atoms_Å": 4.9, "the_guest_lies": "beside or over the vacancy, rather than in it", "formation_energy_eV": {"rev-vdW-DF2": 2.23, "RPBE": 2.7, "BEEF-vdW": 2.55, "r²SCAN+rVV10": 2.55, "range": "0.47 eV, 19% of their mean size", "signs": "agree"}, "in_rev-vdW-DF2": {"move_off_the_site_Å": 2.01, "height_over_the_clean_face's_outermost_atoms_Å": -3.75, "nearest_neighbours_Å": {"Al": [1.98, 1.99, 1.99, 1.99], "Sc": [2.17]}, "bader_charge_e": -2.49, "largest_move_of_a_film_atom_Å": 0.14, "it_and_its_neighbours_Å": "N 0.00 0.00 -3.75; Al -0.86 1.40 -2.64; Al 0.76 1.39 -4.96; Al -0.86 -1.41 -2.64; Al 0.75 -1.41 -4.95; Sc 1.78 -0.02 -2.51"}}], "doubts": ["Some of these results are doubtful; see the notes after them."], "notes_on_the_results": {"doubts": ["The state at 0.2 Å may be a magnet, as its test with spin gave no usable energy.", "The state at 0.2 Å isn't the lowest that was found. A structure with one of the film's atoms moved by over 1.5 Å lies 0.39 eV lower, in rev-vdW-DF2 on the structures' mesh, and such structures weren't sought for themselves."]}, "run_times": ["rev-vdW-DF2 single points on a crystal at several volumes in VASP, 2 runs (2 to 4 atoms): 396 to 442 s each on 16 vCPUs (AMD EPYC).", "RPBE single points on a crystal at several volumes in VASP, 2 runs (2 to 4 atoms): 30 to 56 s each on 16 vCPUs (AMD EPYC).", "BEEF-vdW single points on a crystal at several volumes in VASP, 2 runs (2 to 4 atoms): 408 to 589 s each on 16 vCPUs (AMD EPYC).", "r²SCAN+rVV10 single points on a crystal at several volumes in VASP, 2 runs (2 to 4 atoms): 170 to 231 s each on 16 vCPUs (AMD EPYC).", "a search with the learned potential PET-MAD, 4 runs (72 atoms): 64 to 108 s each on 16 vCPUs (AMD EPYC, Intel Xeon).", "rev-vdW-DF2 relaxation of a slab in VASP, with the learned potential PET-MAD choosing the steps, 9 runs (72 atoms): 314 to 720 s each on 16 vCPUs (AMD EPYC, Intel Xeon).", "rev-vdW-DF2 single point on a slab in VASP, with Bader's charges by critic2, 5 runs (72 atoms): 534 to 778 s each on 16 vCPUs (AMD EPYC, Intel Xeon).", "RPBE, BEEF-vdW and r²SCAN+rVV10 single points on a slab in VASP, 4 runs (72 atoms): 2,240 to 3,068 s each on 16 vCPUs (AMD EPYC, Intel Xeon).", "rev-vdW-DF2 test for spin in VASP, 4 runs (72 atoms): 733 to 2,664 s each on 16 vCPUs (AMD EPYC, Intel Xeon).", "rev-vdW-DF2 relaxation of a molecule, and its single points in four functionals, in VASP, 2 runs (2 to 4 atoms): 132 to 197 s each on 16 vCPUs (AMD EPYC, Intel Xeon)."]}